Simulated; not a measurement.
{"formula": "TlAlGeS3", "space_group": "P2_1/m", "property": "point defect", "of": {"defect": "Al on Ge's site"}, "method": {"name": "r²SCAN supercell at one k-point, searched from several starting structures in PBEsol, corrected for its size, and set against HSE06's band edges", "program": "VASP 6.6.1, with our DFT code for the band edges and the permittivity, and pydefect 0.10.1 for the correction"}, "notes": ["Charges from +1 to −1 were calculated, in a supercell of 48 atoms whose images lie 10.5 Å apart. There, at one mean-value k-point, away from Γ, VASP relaxed nine defect structures with PBEsol, and then, with r²SCAN, the best at each charge that the defect held. A relaxation stops, often at its first step in the second functional, once it is predicted to gain under 4 meV more in the first or 8 meV in the second, and that gain is counted. One that runs out of steps may have up to 50 meV left. The size correction (after Kumagai and Oba) uses a static permittivity of 14 to 29 by axis.", "Only the nearest neighbours are listed, so longer bonds may be left out.", "The remaining notes are on the crystal's structure and ground state.", "With spin–orbit coupling a gap in r²SCAN is usually too narrow, so it needn't be nearer the real one than the gap without."], "caution": "Some of these results are doubtful; see the notes after them.", "values": {"host_band_gap_eV": 1.11, "stable_charges": [1, -1], "further_charges_may_be_stable": true, "transition_levels": [{"charges": "+1/-1", "above_valence_band_eV": 0.5, "below_conduction_band_eV": 0.61}], "formation_energy_with_fermi_level_at_valence_band_top_eV": {"+1": 0.69, "0": 1.22, "-1": 1.7}, "formation_energy_with_fermi_level_in_mid_gap_eV": 1.14, "growth_for_these_energies": {"favours_the_defect": "most", "chemical_potentials_from_elements_at_0_K_eV": {"Al": -2.3, "Ge": 0.0}, "in_equilibrium_with": ["the phases into which the crystal would decompose, in its place", "elemental Ge", "solid Tl₃Al₇S₁₂ from the Materials Project", "solid TlAlS₂ from the Materials Project", "solid Tl₂Ge₂S₅ from the Materials Project"]}, "capture_of_a_carrier": {"charge_before": 0, "captures": "electron", "zero_phonon_line_eV": 0.63, "relaxation_energy_eV": 0.5, "mean_phonon_energy_meV": 28, "huang_rhys_factor": 17.8, "classical_barrier_to_nonradiative_capture_eV": 0.01, "emission_peak_if_radiative_eV": null, "emission_width_at_300_K_eV": null}}, "structure": {"cell": {"a": 8.073, "b": 3.593, "c": 10.081, "beta": 110.19}, "sites": [["Tl", "2e", 0.2228, 0.25, 0.2556], ["Al", "2e", 0.6257, 0.25, 0.1481], ["Ge", "2e", 0.1456, 0.25, 0.5592], ["S", "2e", 0.152, 0.25, 0.7917], ["S", "2e", 0.5937, 0.25, 0.9055], ["S", "2e", 0.6422, 0.25, 0.3962]], "relaxed_in": "r²SCAN", "starting_structure": "a calculated one from the Open Quantum Materials Database"}, "ground_state": {"method": "r²SCAN", "program": "our DFT code", "energy_above_hull_meV_per_atom": 59, "magnetic_order": "none"}, "notes_on_the_results": {"notes": ["Aligned by the mean electrostatic potential, HSE06's valence-band top lies 0.13 eV below r²SCAN's, and its conduction-band bottom 0.08 eV above r²SCAN's, whose gap is 0.90 eV with the supercell's settings. These values leave out spin–orbit coupling, which narrows the ground state's gap by 0.20 eV. Unless it is said below, a deep level stays put while those edges move, so its depth changes by that edge's shift.", "The level (+1/−1) takes more than one electron at once, but there the charge 0 lies 0.02 eV higher, so near that a negative U isn't shown.", "At a charge of −1, it has 3 S at 2.28 to 2.33 Å and 2 Ge at 2.71 Å, where Ge had 3 S at 2.33 to 2.42 Å and 2 Ge at 2.87 Å. At a charge of +1, it has 3 S at 2.22 to 2.31 Å, where Ge had 3 S at 2.33 to 2.42 Å, and lies 0.3 Å off the site.", "These energies put the crystal 59 meV per atom above its competing phases of other formulas, so it is taken as level with them, which narrows the chemical potentials' range or fixes them.", "At a charge of 0 the defect can capture an electron from the conduction-band bottom, which frees 0.63 eV. The atoms then move, by 5.4 amu^½ Å in mass-weighted distance, and give 0.50 eV to phonons, so the emission peaks at 0.13 eV. Of that relaxation, 0.18 eV is the correction for the cell's size, mostly for the ions' polarisation beyond it. The motion and its forces are only those within the cell. By the forces that set off that motion, the phonons' mean energy is 28 meV, and so the Huang–Rhys factor is 18. That makes the band 0.28 eV wide at half its height in the cold, and 0.39 eV at 300 K. The two states' parabolas cross 0.01 eV up, which is the classical barrier to capture without light. Any error in HSE06's gap passes into these energies. This capture is at the level (0/−1), 0.49 eV above the valence-band top and 0.63 eV below the conduction-band bottom. That isn't among the levels above, since the state at a charge of 0 misses being stable by 0.02 eV where it comes nearest. In that state, with one unpaired electron and 65% of the atoms' spin on three S, two Ge and one Al, it has 3 S at 2.25 to 2.33 Å, where Ge had 3 S at 2.33 to 2.42 Å. Stiff modes rule the phonons' mean energy, so the Huang–Rhys factor is a lower bound. By these energies so much of what the capture frees goes to phonons that it would hardly give light, so its peak and width are only for information. In our tests in GaN, this method's emission peaks were 0.15 to 0.9 eV too low.", "Not every starting structure settled in the search for a distortion that traps a hole at a charge of −1, so a lower state at a charge of 0 may have been missed.", "No growth is in equilibrium with so unstable a crystal. Its own atoms' chemical potentials are on average 0.06 eV higher than those that are used, and one element's may be many times that, which would shift the formation energies, but not the levels.", "The remaining notes are on the crystal's structure and ground state.", "Without spin–orbit coupling, a narrow gap in r²SCAN of a compound of Sb, Te, Hg or Tl can be too wide as well as too narrow."], "on_the_method": {"known_error": "This sort of defect wasn't checked systematically, but donors' levels deeper than 0.1 eV were 0.4 eV from measured ones on average, and anion vacancies' 0.6 eV; formation energies were 0.5 eV off for Schottky and Frenkel pairs, nearly all in halides, and a like calculation of neutral oxygen vacancies was 0.8 eV off."}}, "run_times": {"this_property": ["Our DFT code, r²SCAN single point, 2 runs (12 atoms): 10 s (40 k-points) and 19 s (144 k-points) on 4 vCPUs (Intel Xeon).", "Our DFT code, HSE06 single point with band energies (12 atoms, 70 k-points, bands at 5 k-points): 5.9 min on 16 vCPUs (Intel Xeon).", "Our DFT code, r²SCAN single point with band energies (12 atoms, 70 k-points, bands at 4 k-points): 11 s on 4 vCPUs (Intel Xeon).", "Our DFT code, r²SCAN DFPT Γ-point phonons, permittivity and Born charges with their ground state (12 atoms, 72 k-points, further k-points of its own for the field's response): 58 s on 16 vCPUs (AMD EPYC).", "Our DFT code, r²SCAN DFPT Γ-point phonons with their ground state (12 atoms, 336 k-points): 74 s on 16 vCPUs (Intel Xeon).", "pydefect, finite-size charge corrections, 10 runs: 2 to 3 s each on 4 vCPUs (AMD EPYC), summing to 21 s.", "Its runs, timed or not, include those on the perfect crystal, and any on an element, but not those behind its hull of competing phases."]}}